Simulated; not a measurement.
{"formula": "NaBF4", "space_group": "Cmcm", "property": "refractive index and optical absorption", "method": {"name": "r²SCAN by independent particles, moved to HSE06's gap, without excitons, local fields, phonons or spin–orbit coupling", "program": "dft", "known_error": "In our tests on 54 crystals with direct gaps over 1.2 eV, it missed the refractive index measured below the gap by 3% on average, while Abbe numbers were about a quarter too high, and absorption near the edge was often only half the measured."}, "notes": ["The onsets rest on HSE06's gap, which is too narrow in such halides, and leave out excitons, which lower a real edge and so take back part of that error. In our tests on five, that gap lay from 1.5 eV under the measured edge of absorption to 0.3 above it.", "The remaining notes are on the crystal's structure and ground state.", "The gap of a halide in r²SCAN is typically 25 to 35% too narrow, by our tests."], "values": {"refractive_index_at_long_wavelengths": 1.32, "electronic_permittivity": 1.74, "refractive_index_at_589_nm": 1.32, "refractive_index_at_589_nm_by_polarisation": {"along a": 1.32, "along b": 1.33, "along c": 1.32}, "birefringence_at_long_wavelengths": 0.005, "birefringence_at_589_nm": 0.005, "abbe_number": 160, "onset_of_direct_absorption_at_1_per_μm_eV": 11.16, "onset_above_band_gap_eV": 0.62, "onset_of_direct_absorption_at_10_per_μm_eV": 11.61, "direct_absorption_at_589_nm_per_μm": 0, "efficiency_of_an_ideal_solar_cell_0.5_μm_thick_by_direct_absorption_percent": 0.0}, "measured": ["Measured: refractive index 1.307 (at 589 nm, greatest principal value).", "Measured: refractive index 1.3068 (at 589 nm, greatest principal value, optical mineralogy).", "Measured: refractive index 1.301 (at 589 nm, least principal value).", "Measured: refractive index 1.301 (at 589 nm, middle principal value).", "Measured: refractive index 1.3068 (orthorhombic, at 589 nm, greatest principal value).", "Measured: refractive index 1.3012 (orthorhombic, at 589 nm, middle principal value)."], "structure": {"cell": {"a": 6.772, "b": 6.082, "c": 6.77}, "sites": [["Na", "4c", 0, 0.1481, 0.25], ["B", "4c", 0, 0.6515, 0.25], ["F", "8f", 0, 0.213, 0.5824], ["F", "8g", 0.1679, 0.5174, 0.25]], "relaxed_in": "r²SCAN", "starting_structure": "a measured one from the Crystallography Open Database"}, "ground_state": {"method": "r²SCAN", "program": "dft", "energy_above_hull_meV_per_atom": 0, "magnetic_order": "none"}, "notes_on_the_results": {"notes": ["Every transition is moved up by 1.42 eV, which makes the least direct gap 10.80 eV, as in HSE06. The band gap in HSE06 is 10.54 eV, and without phonons nothing is absorbed between the two.", "The transition across r²SCAN's least direct gap, at Γ, is forbidden or nearly so: its Kane energy 2|p|²/m is under 0.01 eV. The first transition at that point whose mean Kane energy is 1 eV or more lies 0.51 eV higher.", "Direct absorption that is under 1 per μm, but can still matter in a thick piece, begins at the least direct gap of 10.80 eV.", "Some polarisation reaches 1 per μm at 11.07 eV, and at 11.29 eV all of them do, a spread of 0.23 eV. By axis, it is first reached at 11.07 eV along a, 11.28 eV along b and 11.29 eV along c."]}, "run_times": {"this_property": ["HSE06 single point with band energies (12 atoms, 32 k-points, bands at 1 k-point): 11 s on 16 vCPUs (AMD EPYC).", "r²SCAN single point with independent-particle optics, 2 runs (12 atoms, 108 k-points): 6 s (1 k-point for the optics, 29 empty bands) and 97 s (41 empty bands) on 4 vCPUs (AMD EPYC).", "Together these used 9.8 vCPU-minutes."]}}